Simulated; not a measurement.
{"formula": "SnO", "space_group": "Pmn2_1", "property": "point defect", "of": {"defect": "Gd on Sn's site"}, "method": {"name": "r²SCAN+rVV10 supercell at one k-point, searched from several starting structures in PBEsol, relaxed in VASP, given its energies by single points in our DFT code, corrected for its size, and set against HSE06's band edges, with the 4f electrons of Gd held in the core, as many as Gd³⁺ has, but only in VASP", "program": "VASP 6.6.1 for the supercells' structures, with our DFT code for their energies, our DFT code for the band edges and the permittivity, and pydefect 0.10.1 for the correction", "known_error": "This sort of defect wasn't checked systematically, but donors' levels deeper than 0.1 eV were 0.4 eV from measured ones on average, and anion vacancies' 0.6 eV; any level at which the 4f shell of Gd gains or loses an electron is missing, and so is any charge that needs one; formation energies were 0.5 eV off for Schottky and Frenkel pairs, nearly all in halides, and a like calculation of neutral oxygen vacancies was 0.8 eV off. All those tests but the oxygen vacancies' had VASP's energies for the supercells, and not our DFT code's. The cells weren't relaxed again in our DFT code, which would usually change the energies only slightly."}, "notes": ["Charges from +1 to −1 were calculated, in a supercell of 48 atoms whose images lie 9.9 Å apart. There, at one mean-value k-point, away from Γ, VASP relaxed nine defect structures with PBEsol, and then, with r²SCAN+rVV10, the best at each charge that the defect held. A relaxation stops, often at its first step in the second functional, once it is predicted to gain under 4 meV more in the first or 8 meV in the second, and that gain is counted. One that runs out of steps may have up to 50 meV left. The size correction (after Kumagai and Oba) uses a static permittivity of 9.5 to 13.9 by axis.", "Only the nearest neighbours are listed, so longer bonds may be left out.", "The remaining notes are on the crystal's structure and ground state.", "A real form can lie above another if it is made at high pressure or temperature. DFT can also misrank two forms, as r²SCAN puts rutile above anatase, and hcp Co above bcc.", "The gap in r²SCAN+rVV10 is typically 20 to 30% too narrow, by our tests."], "caution": "Some of these results are doubtful; see the notes after them.", "values": {"host_band_gap_eV": 2.08, "stable_charges": [1, 0], "further_charges_may_be_stable": true, "transition_levels": [{"charges": "+1/0", "above_valence_band_eV": 2.04, "below_conduction_band_eV": 0.04, "kind": "shallow donor"}], "formation_energy_with_fermi_level_at_valence_band_top_eV": {"+1": 1.01, "0": 3.05}, "formation_energy_with_fermi_level_in_mid_gap_eV": 2.05, "growth_for_these_energies": {"favours_the_defect": "most", "chemical_potentials_from_elements_at_0_K_eV": {"Gd": -5.58, "Sn": 0.0}, "in_equilibrium_with": ["the phases into which the crystal would decompose, in its place", "elemental Sn", "solid SnO₂ from the Materials Project", "solid Gd₂Sn₂O₇ from the Materials Project"]}}, "structure": {"cell": {"a": 3.303, "b": 5.757, "c": 4.001}, "sites": [["Sn", "2a", 0, 0.2295, 0], ["O", "2a", 0, 0.8936, 0.2156]], "relaxed_in": "r²SCAN+rVV10", "starting_structure": "a calculated one from the Materials Project"}, "ground_state": {"method": "r²SCAN+rVV10", "program": "our DFT code", "energy_above_hull_meV_per_atom": 130, "magnetic_order": "none"}, "notes_on_the_results": {"notes": ["Aligned by the mean electrostatic potential, HSE06's valence-band top lies 0.27 eV below r²SCAN+rVV10's, and its conduction-band bottom 0.16 eV above r²SCAN+rVV10's, whose gap is 1.65 eV with the supercell's settings. These values leave out spin–orbit coupling, which narrows the ground state's gap by 0.08 eV. Unless it is said below, a deep level stays put while those edges move, so its depth changes by that edge's shift.", "The formation energies and levels are from single points in our DFT code with r²SCAN+rVV10, at the same k-point, on the structures that VASP relaxed: the perfect cell's and the defect's at a charge of +1. The elements' energies are our DFT code's too, as the chemical potentials are. The structures, the spins, the orbitals that decide which states count and the band masses are VASP's. So are r²SCAN's own gap and band edges above. In our DFT code, Gd's seven 4f electrons are in the valence, with their spins parallel to any others.", "The level (+1/0) is shallow: no deeper state of its electron was found by a search that began in PBEsol, and a hydrogen-like model with a calculated band mass of 0.35 free-electron masses binds it by roughly 0.036 eV.", "At a charge of +1, it has 5 O at 2.17 to 2.58 Å, where Sn had 3 O at 2.12 Å, and lies 0.6 Å off the site.", "These energies put the crystal 130 meV per atom above its competing phases of other formulas, so it is taken as level with them, which narrows the chemical potentials' range or fixes them.", "In VASP the 4f electrons of Gd are held in the core, so any band edge, level or trapping that they would bring is left out. At a charge of −1 the extra electrons spread widely from each of the search's usual starting structures that settled in PBEsol, whose conduction band lies too low. So three distorted starting structures were relaxed again at a k-point where that band lies 0.51 eV higher. None gave a settled structure with those electrons localised in the gap. A DX centre isn't ruled out.", "O₂ is taken as no richer than at 1000 K and 1 bar, and all else is at 0 K. No growth is in equilibrium with so unstable a crystal. Its own atoms' chemical potentials are on average 0.13 eV higher than those that are used, and one element's may be many times that, which would shift the formation energies, but not the levels.", "The remaining notes are on the crystal's structure and ground state.", "Another structure of this formula, a measured one (COD 1100021) in space group P4/nmm, lies 91 meV per atom below the crystal."]}, "run_times": {"this_property": ["Our DFT code, r²SCAN single point, 2 runs (4 atoms): 3 s (120 k-points) and 7 s (490 k-points) on 4 vCPUs (Intel Xeon 6975P-C).", "Our DFT code, r²SCAN single point with band energies, 3 runs (4 atoms, 120 k-points): from 3 s (bands at 20 k-points) to 8 s (bands at 151 k-points) on 4 vCPUs, summing to 15 s.", "Our DFT code, HSE06 single point with band energies (4 atoms, 120 k-points, bands at 5 k-points): 32 s on 16 vCPUs (AMD EPYC).", "Our DFT code, r²SCAN single point with band energies (4 atoms, 315 k-points, bands at 4 k-points): 5 s on 4 vCPUs (AMD EPYC).", "Our DFT code, r²SCAN DFPT Γ-point phonons, permittivity and Born charges with their ground state (4 atoms, 180 k-points, further k-points of its own for the field's response): 30 s on 4 vCPUs (Intel Xeon 6975P-C).", "pydefect, finite-size charge corrections, 8 runs: 1 to 3 s each on 4 vCPUs, summing to 15 s.", "Our DFT code, r²SCAN+rVV10 single point, 2 runs (48 atoms, 1 k-point): 21 s and 52 s (spin-polarised, charged cell) on 4 vCPUs (Intel Xeon).", "Our DFT code, r²SCAN+rVV10 single point with band energies (4 atoms, 315 k-points, bands at 4 k-points): 9 s on 4 vCPUs (Intel Xeon).", "Its runs, timed or not, include those on the perfect crystal, and any on an element, but not those behind its hull of competing phases."]}}